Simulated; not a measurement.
{"formula": "KCeZnSe3", "space_group": "Cmcm", "property": "Bader charges", "method": {"name": "r²SCAN+rVV10, with Bader's analysis of the density", "program": "our DFT code", "known_error": "In our tests on over 100 crystals, our DFT code's and VASP's mean charges of an element differed by 0.01 e in the median, and by about 0.3 e at most, in perchlorates, where our DFT code's match a calculation with all the electrons."}, "notes": ["A Bader charge is not an oxidation state: in a salt it's usually smaller, and in an alloy it also counts how the atoms share the space.", "Our own script averages the atoms' charges, and gives any maximum of the density on a bond between two like atoms of a non-metal or metalloid to those atoms.", "The remaining notes are on the crystal's structure and ground state.", "r²SCAN leaves the 4f electron of trivalent Ce at the Fermi level, which can make an insulator a metal. A partly filled 4f shell has several states in r²SCAN, and a calculation can end in one that is up to 0.1 eV per atom above the lowest.", "r²SCAN+rVV10 can choose the wrong magnetic order, or give one to a crystal that really has none."], "caution": "The crystal's structure or ground state is in some doubt; see the notes after the results.", "structure": {"cell": {"a": 4.234, "b": 14.258, "c": 11.321}, "sites": [["K", "4c", 0, 0.2542, 0.25], ["Ce", "4a", 0, 0, 0], ["Zn", "4c", 0, 0.5381, 0.25], ["Se", "4c", 0, 0.9343, 0.25], ["Se", "8f", 0, 0.3668, 0.5723]], "relaxed_in": "r²SCAN+rVV10", "starting_structure": "a calculated one from the Open Quantum Materials Database"}, "values": {"mean_charges_e": {"K": 0.83, "Ce": 1.8, "Zn": 0.7, "Se": -1.11}, "mean_basin_volumes_Å3": {"K": 21.9, "Ce": 20.8, "Zn": 14.7, "Se": 37.8}}, "ground_state": {"method": "r²SCAN+rVV10", "program": "our DFT code", "energy_above_hull_meV_per_atom": 26, "magnetic_order": "antiferromagnetic", "kind_of_order_is_decided_in_this_method": false}, "notes_on_the_results": {"notes": ["The remaining notes are on the crystal's structure and ground state.", "The magnetic order is undecided, since the lowest states are too close to rank with confidence.", "The gap depends on the order: in r²SCAN+rVV10 and on the same k-points, another state, with a net moment of 1.0 μB per formula unit, has a gap that is 0.12 eV narrower.", "Beside the open 4f shell of trivalent Ce, the gap in r²SCAN+rVV10 usually opens at the 4f levels, and one of this size was typically a third of HSE06's in our tests."]}, "run_times": {"this_property": ["Our DFT code, r²SCAN+rVV10 single point with Bader charges (24 atoms, 72 k-points, spin-polarised): 4.4 min on 16 vCPUs (Intel Xeon)."]}}